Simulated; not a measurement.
{"formula": "TbCuGe", "space_group": "P6_3mc", "property": "electric field gradients and quadrupole couplings", "method": {"name": "r²SCAN", "program": "our DFT code", "known_error": "In our tests on 74 crystals, 83 quadrupole couplings of various elements lay typically 10% from the measured ones, and within 25% four times in five, though small ones can be far off."}, "notes": ["The gradients are for atoms at rest. Vzz is the tensor's principal value of largest size. A coupling is the size of eQVzz/h, for the isotope's tabulated quadrupole moment Q (Stone, IAEA, INDC(NDS)-0833, 2021).", "In our tests on five metals of lanthanides with 4f in the core, each relaxed in both codes, our DFT code's and VASP's gradients at atoms other than the lanthanide and Pt differed by up to a quarter, and small ones and their asymmetries by more.", "Any hyperfine field from the 4f moments of Tb is left out.", "The remaining notes are on the crystal's structure and ground state.", "Tb is calculated as trivalent, with its 4f electrons held in the core, so their moment and levels are left out. Its PAW file is pslibrary's, regenerated with an added f projector that was set by agreement with VASP."], "caution": "Some of these results are doubtful; see the notes after them.", "structure": {"cell": {"a": 4.2, "c": 7.496}, "sites": [["Tb", "2a", 0, 0, 0], ["Cu", "2b", "1/3", "2/3", 0.2361], ["Ge", "2b", "1/3", "2/3", 0.7621]], "relaxed_in": "r²SCAN", "starting_structure": "a calculated one from the Materials Project"}, "values": {"sites": {"Tb": {"Vzz_1e21_V_per_m2": null}, "Cu": {"Vzz_1e21_V_per_m2": 6.79, "asymmetry": 0.0, "Vzz_axis": "along c", "isotope": "63Cu", "quadrupole_coupling_size_MHz": 36.1, "highest_NQR_line_MHz": 18.1}, "Ge": {"Vzz_1e21_V_per_m2": 1.09, "asymmetry": 0.0, "isotope": "73Ge", "quadrupole_coupling_size_MHz": 5.18, "highest_NQR_line_MHz": 0.863}}}, "ground_state": {"method": "r²SCAN", "program": "our DFT code", "energy_above_hull_meV_per_atom": 0, "magnetic_order_without_4f_moments": "none"}, "notes_on_the_results": {"notes": ["In 10²¹ V/m², Vzz comes out as −2.36 (asymmetry 0.00) at Tb. That isn't given as a value, since the 4f electrons are frozen as a round shell, which leaves out their own gradient.", "By Löwdin's projections, Cu's d orbitals hold 9.70 electrons, and dxy + dx²−y² − (dxz + dyz)/2 − dz² is −0.06, with z along the axis of Vzz. These counts move charge from anions to cations, so they compare only between sites with like neighbours, and to about 0.03 electron. A positive imbalance makes Vzz more positive, but uneven p orbitals, which aren't counted, often outweigh it.", "At Ge, a coarser mesh of k-points may change the gradient by up to a quarter, or by 0.04 × 10²¹ V/m² where it is small."]}, "run_times": {"this_property": ["Our DFT code, r²SCAN single point with electric field gradients, 2 runs (6 atoms): 37 s (2,025 k-points) and 58 s (3,993 k-points) on 4 vCPUs (AMD EPYC).", "Our DFT code, r²SCAN single point (6 atoms, 1,008 k-points): 25 s on 4 vCPUs (AMD EPYC).", "Together these used 8.0 vCPU-minutes."]}}